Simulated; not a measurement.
{"formula": "Li2InGaTe4", "space_group": "I-4", "property": "effective masses", "method": {"name": "r²SCAN+rVV10 without spin–orbit coupling or phonons, as the bare bands' conductivity masses, averaged over each edge's carriers at 300 K", "program": "The DFT code and BoltzTraP2 26.3.1", "known_error": "In our tests against HSE06 with spin–orbit coupling, r²SCAN's mean masses were 8% off for the electrons of 12 semiconductors and 13% off for the holes of nine, which were mostly too light."}, "notes": ["A carrier's mass is the harmonic mean over directions.", "The distance to the next band is the least at one k-point, among the states within 0.1 eV of the edge.", "Spin–orbit coupling on its heavy atoms can change the masses markedly.", "Coordinates of k are in the reciprocal axes of the conventional cell.", "The remaining notes are on the crystal's structure and ground state.", "The gap in r²SCAN+rVV10 is typically 20 to 30% too narrow, by our tests.", "With spin–orbit coupling a gap in r²SCAN+rVV10 is usually too narrow, so it needn't be nearer the real one than the gap without."], "caution": "Some of these results are doubtful; see the notes after them.", "structure": {"cell": {"a": 6.387, "c": 12.185}, "sites": [["Li", "2a", 0, 0, 0], ["Li", "2c", 0, 0.5, 0.25], ["In", "2b", 0, 0, 0.5], ["Ga", "2d", 0, 0.5, 0.75], ["Te", "8g", 0.2361, 0.2539, 0.8699]], "relaxed_in": "r²SCAN+rVV10", "starting_structure": "a calculated one from the Open Quantum Materials Database"}, "values": {"electron_mass_mₑ": 0.62, "electron_masses_by_direction_mₑ": {"in the ab plane": 0.53, "along c": 0.89}, "electron_density_of_states_mass_mₑ": 1.1, "effective_density_of_conduction_states_at_300_K_per_cm3": 2.8e+19, "conduction_bottom_at": "Γ", "distance_to_the_next_conduction_band_eV": 0.03, "hole_mass_mₑ": 0.69, "hole_masses_by_direction_mₑ": {"in the ab plane": 0.75, "along c": 0.6}, "hole_density_of_states_mass_mₑ": 0.76, "effective_density_of_valence_states_at_300_K_per_cm3": 1.7e+19, "valence_top_at": "Γ", "distance_to_the_next_valence_band_eV": 0.06}, "ground_state": {"method": "r²SCAN+rVV10", "program": "dft", "energy_above_hull_meV_per_atom": 1, "magnetic_order": "none"}, "notes_on_the_results": {"notes": ["With spin–orbit coupling the conduction bottom is at a point near k = (0.47, 0.49, 0), so the electrons' masses may differ from these."]}, "run_times": {"this_property": ["r²SCAN+rVV10 single point with band energies (8 atoms, 36 k-points, bands at 34 k-points): 7 s on 4 vCPUs (AMD EPYC).", "r²SCAN+rVV10 single point with band energies, 5 runs (8 atoms, 36 k-points): from 6 s (bands at 230 k-points) to 24 s (bands at 320 k-points) on 16 vCPUs, summing to 85 s.", "BoltzTraP2, band interpolation and Boltzmann transport (8 atoms, 5 bands, 758 irreducible k-points): 18 s on 4 vCPUs (Intel Xeon).", "Together these used 24 vCPU-minutes."]}}